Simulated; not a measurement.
{"title": "I* + H* → HI(g), at an adatom and the nearest rest atom (Si–I and Si–H) on Si(111)-2×2 with adatoms", "sort": "recombinative desorption", "process": "epitaxy on Si from the vapour, or its doping, pretreatment or contamination", "equation": "I* + H* → HI(g)", "surface": "Si(111)-2×2 with adatoms: one adatom over a second-layer atom (the T4 site) and one rest atom in each 2×2 unit, as a model of the clean face's larger reconstruction. It is clean but for the reacting site. The site is an adatom and the nearest rest atom (Si and Si), of which the first bears I and the second H. In the equation, * marks a group on the surface.", "series": [{"series": "recombinative desorption, as the reaction changes (crystal: Si; face: (111)-2×2 with adatoms; cover of the other sites: none; site: an adatom and the nearest rest atom)", "what_changes": "the reaction", "here": "I* + H* → HI(g), at an adatom and the nearest rest atom (Si–I and Si–H)"}, {"series": "recombinative desorption, as the face changes (reaction: I* + H* → HI(g); crystal: Si; cover of the other sites: none)", "what_changes": "the face", "here": "(111)-2×2 with adatoms, at an adatom and the nearest rest atom (Si–I and Si–H)"}, {"series": "recombinative desorption, as the crystal changes (reaction: I* + H* → HI(g); face: (111)-2×2 with adatoms; cover of the other sites: none; site: an adatom and the nearest rest atom)", "what_changes": "the crystal", "here": "Si, at an adatom and the nearest rest atom (Si–I and Si–H)"}, {"series": "recombinative desorption, as the site's atoms change (reaction: I* + H* → HI(g); crystal: Si; face: (111)-2×2 with adatoms; cover of the other sites: none; site: an adatom and the nearest rest atom)", "what_changes": "the site's atoms", "here": "at an adatom and the nearest rest atom (Si–I and Si–H)"}], "method": {"slab": "The slab has 8 atomic layers, and was built at the bulk's r²SCAN+rVV10 lattice constants. Its lowest two layers are held, as is the underside's ending of H. The top's reconstruction and cover were chosen, and weren't tested against others. For this record DFT relaxed all but the 36 held atoms of the slab's 113 (Si₉₉H₁₃I), in a periodic cell of 13.31 by 13.31 Å at 60° (1.54 nm²) that is 27.5 Å high.", "dft": "Plane-wave PAW DFT in our DFT code, with a cutoff of 510 eV (around which the plane waves fade out), a 2×2 mesh of k-points shifted from Γ by 0.5 and 0.5 of a step, Gaussian smearing of 0.02 eV and a dipole correction. Each gas is one molecule in a box, at the same cutoff. Structures were converged on r²SCAN+rVV10's own forces, to 0.03 eV/Å unless a doubt says otherwise, by our optimiser, in which a learned potential only chooses the next point. Each energy is then a single point with a search for lower electronic states, magnetic ones included. The values in HSE06-D3(BJ), rev-vdW-DF2 and RPBE are such single points on r²SCAN+rVV10's structures, and not those methods' own minima or saddles. RPBE has no dispersion term, so can put a state that dispersion binds, as it does a large adsorbed molecule, far too high.", "search": "Paths were searched with the potential PET-MAD (PET-MAD-S 1.6, learned from r²SCAN without spin), with D3(BJ) added. From 2 choices of reacting atoms it relaxed 80 poses with the bonds half made, tried to climb from 2 of them to saddles, and drove the bonds from 10 other starts, and found 10 paths, repeats included. One of the lowest paths was then tried in DFT. A lower path, or another reaction altogether, may exist.", "zero_point_terms": "They are harmonic, from the vibrations of 13 atoms at and around the reacting bonds, with all the others held. Each is for r²SCAN+rVV10's own states, and needn't suit a method whose value is between others."}, "known_errors": ["This sort of step missed our check against measurements. Against 6 measured barriers to the desorption of H₂ from Si, Ge and diamond, and of HCl and HBr from Ge, with zero-point terms added and the lowest of our mechanisms for each, r²SCAN+rVV10 was off by 0.33 eV on average (15% of their mean size), and too high in 4. On the same structures the error was 0.34 eV (15%) in HSE06-D3(BJ), 0.43 eV (19%) in rev-vdW-DF2, 0.49 eV (21%) in RPBE. Of 8 differences over 0.3 eV between those cases, r²SCAN+rVV10 had the right sign in 8, and was off by 0.63 eV (39%) on average. Most of the references rest on desorption peaks with an assumed prefactor, and are uncertain by about 15%. The largest misses, on diamond, are each for one mechanism. ", "In 94 random steps of this kind, a second search with two to four times the tries found a path more than 0.1 eV lower, or one with no barrier, in 6, where barriers averaged 1.0 eV. Six slower ones hadn't ended, and neither search can find a mechanism that wasn't among its routes.", "On our structures, mostly of non-metals, VASP's single points repeated 133 of r²SCAN+rVV10's barriers to 0.008 eV on average (1% of their mean size), and 159 reaction energies to 0.012 eV (1%). A finer k-mesh moved such values by under 0.01 eV on average (under 1%), and by 0.17 eV at most.", "Energies are electronic ones, extrapolated to no smearing, with no zero-point, thermal or entropy terms and no spin–orbit coupling. They hold for this slab and coverage, and the slab's size wasn't varied for this case."], "reacting_bonds": {"site_and_mechanism": "the two groups join and leave", "bonds_to_form": ["I112–H113"], "bonds_to_break": ["Si3–H113"], "bonds_free_to_break_or_stay": ["Si110–I112", "Si110–Si4"]}, "outcome": "No saddle was found. The atoms were dragged into the product's bonding, and fell out of it when they were let go. So as far as it was followed, the step needs only the rise to the products apart. The rest of the way to the gas wasn't calculated.", "values": [{"quantity": "rise with no saddle", "definition": "The energy of the products apart less that of the surface before the step. r²SCAN+rVV10 found no saddle on the way. The other methods didn't test for one.", "eV": {"r²SCAN+rVV10": 2.73, "HSE06-D3(BJ)": 2.86, "rev-vdW-DF2": 2.47, "RPBE": 2.26}, "agreement": "The slab's 3 methods with dispersion span 0.39 eV, or 14% of r²SCAN+rVV10's value.", "zero_point_term_to_add_eV": {"r²SCAN+rVV10": -0.11}}, {"quantity": "reaction energy", "definition": "The energy of the products apart less that of the surface before the step. It's negative where the step releases energy. The surface after is the lowest of 2 relaxed forms.", "eV": {"r²SCAN+rVV10": 2.73, "HSE06-D3(BJ)": 2.86, "rev-vdW-DF2": 2.47, "RPBE": 2.26}, "agreement": "The slab's 3 methods with dispersion agree on the sign, and span 0.39 eV, or 14% of r²SCAN+rVV10's value. RPBE, without dispersion, has the same sign as r²SCAN+rVV10.", "zero_point_term_to_add_eV": {"r²SCAN+rVV10": -0.11}}], "states": {"about": "All of these are r²SCAN+rVV10's, unless a key names another method. An atom's number is its place in the cell, and a bonded neighbour is any atom within about 1.3 times the sum of the covalent radii, which at a saddle can be a mere contact. Energies count from the surface before the step, with any arriving gas far away. Stiff vibrations are the harmonic ones above 1300 cm⁻¹, of the atoms around the reacting bonds alone. Bader's charges are left out where their basins were doubtful, and on a slab with covalent bonds between like atoms, where their signs can mislead. Löwdin's are on another scale, and are too positive by the electrons that their orbitals miss, as their mean shows. A slab's gap and edges are those of the whole thin slab at its k-points, surface states and underside included, so they aren't the material's own. Those points omit Γ, so they can overstate even the slab's gap, and serve only to compare states. Where a molecule has no bound empty level, its LUMO is a state of its box. The dipole is the whole cell's, and is positive where its positive end is on top.", "in_order": [{"state": "the surface before the step", "is": "a minimum", "energy_eV": 0.0, "lengths_Å": {"I112–H113": 4.96, "Si3–H113": 1.49, "Si110–I112": 2.48, "Si110–Si4": 2.46}, "stiff_vibrations_per_cm": [2157], "bonded_neighbours_Å": {"Si3": "H113 1.49, Si15 2.34, Si14 2.34, Si17 2.34", "Si4": "Si16 2.37, Si13 2.41, Si18 2.41, Si110 2.46", "Si110": "Si2 2.46, Si6 2.46, Si4 2.46, Si16 2.65, I112 2.48", "I112": "Si110 2.48", "H113": "Si3 1.49"}, "loewdin_charges_e": {"Si3": 0.16, "Si4": 0.03, "Si110": 0.21, "I112": -0.1, "H113": -0.04, "mean of all atoms": 0.04}, "gap_eV": {"r²SCAN+rVV10": 0.72, "HSE06-D3(BJ)": 1.03}, "band_edges_from_the_vacuum_eV": {"r²SCAN+rVV10": {"highest_filled": -5.22, "lowest_empty": -4.5}, "HSE06-D3(BJ)": {"highest_filled": -5.38, "lowest_empty": -4.35}}, "dipole_e_Å": -0.32}, {"state": "the path's start", "is": "a minimum", "energy_eV": 0.0, "lengths_Å": {"I112–H113": 4.96, "Si3–H113": 1.49, "Si110–I112": 2.48, "Si110–Si4": 2.46}}, {"state": "the path's end", "is": "no minimum, but the point to which the atoms were dragged", "energy_eV": 2.56, "lengths_Å": {"I112–H113": 1.62, "Si3–H113": 3.61, "Si110–I112": 4.42, "Si110–Si4": 2.48}}, {"state": "the surface after the step", "is": "a minimum", "lengths_Å": {"Si110–Si4": 2.47}, "bonded_neighbours_Å": {"Si3": "Si14 2.35, Si17 2.35, Si15 2.35", "Si4": "Si16 2.39, Si13 2.40, Si18 2.40, Si110 2.47", "Si110": "Si16 2.40, Si2 2.47, Si4 2.47, Si6 2.47"}, "loewdin_charges_e": {"Si3": -0.18, "Si4": 0.07, "Si110": 0.15, "mean of all atoms": 0.04}, "gap_eV": {"r²SCAN+rVV10": 0.79, "HSE06-D3(BJ)": 1.11}, "band_edges_from_the_vacuum_eV": {"r²SCAN+rVV10": {"highest_filled": -5.12, "lowest_empty": -4.32}, "HSE06-D3(BJ)": {"highest_filled": -5.24, "lowest_empty": -4.13}}, "dipole_e_Å": -0.23}, {"state": "the leaving gas", "is": "a molecule of HI", "lengths_Å": {"I112–H113": 1.61}, "stiff_vibrations_per_cm": [2319], "bonded_neighbours_Å": {"I112": "H113 1.61", "H113": "I112 1.61"}, "loewdin_charges_e": {"I112": -0.04, "H113": 0.11, "mean of all atoms": 0.04}, "homo_lumo_gap_eV": {"r²SCAN+rVV10": 5.62, "HSE06-D3(BJ)": 6.2}}]}, "structures": {"about": "Positions in Å of the reacting groups and the atoms that hold them, with the vacuum along +z. The slab is periodic in its plane, so two bonded atoms may be printed a cell apart. The minima and saddles are r²SCAN+rVV10's.", "the path's start": "Si2 9.01 0.16 17.64; Si3 5.55 1.92 17.77; Si4 12.01 1.92 17.64; Si6 9.01 3.68 17.64; Si13 13.20 -0.10 17.08; Si14 6.68 0.02 17.03; Si15 3.34 1.92 17.01; Si16 9.99 1.92 16.41; Si17 6.68 3.83 17.03; Si18 13.20 3.95 17.08; Si110 9.99 1.92 19.05; I112 9.95 1.93 21.53; H113 5.53 1.92 19.27", "the surface after the step": "Si2 8.93 0.10 17.57; Si3 5.55 1.92 18.17; Si4 12.09 1.92 17.57; Si6 8.93 3.75 17.57; Si13 13.24 -0.12 17.06; Si14 6.58 0.13 17.06; Si15 3.47 1.93 17.06; Si16 9.98 1.93 16.45; Si17 6.58 3.72 17.06; Si18 13.24 3.97 17.06; Si110 9.98 1.92 18.85"}, "run_times": ["relaxations with the learned potential PET-MAD and D3(BJ) (113 atoms): 46 s on 8 vCPUs (AMD EPYC).", "search for the step's paths with the learned potential PET-MAD and D3(BJ) (113 atoms): 395 s on 16 vCPUs (AMD EPYC).", "r²SCAN+rVV10 relaxation in our DFT code, with the learned potential PET-MAD choosing the steps, 3 runs (111 to 113 atoms): 49 to 87 s each on 16 vCPUs (AMD EPYC, Intel Xeon).", "r²SCAN+rVV10 single point in our DFT code, with a search for lower electronic states, 6 runs (111 to 113 atoms): 117 to 595 s each on 16 vCPUs (AMD EPYC, AMD EPYC 9755, Intel Xeon).", "r²SCAN+rVV10 search for saddles and their ends in our DFT code, with the learned potential PET-MAD choosing the steps (113 atoms): 8,488 s on 16 vCPUs (Intel Xeon).", "r²SCAN+rVV10 relaxation of a molecule in our DFT code, with the learned potential PET-MAD choosing the steps (2 atoms): 18 s on 8 vCPUs (AMD EPYC).", "r²SCAN+rVV10 single point of a molecule in our DFT code, with a search for lower electronic states (2 atoms): 19 s on 8 vCPUs (AMD EPYC).", "rev-vdW-DF2 single point of a molecule in our DFT code, with a search for lower electronic states (2 atoms): 11 s on 8 vCPUs (AMD EPYC 9755).", "RPBE single point of a molecule in our DFT code, with a search for lower electronic states (2 atoms): 12 s on 8 vCPUs (AMD EPYC 9755).", "HSE06-D3(BJ) single point of a molecule in our DFT code, with a search for lower electronic states (2 atoms): 15 s on 8 vCPUs (AMD EPYC 9755).", "rev-vdW-DF2 single point in our DFT code, with a search for lower electronic states, 2 runs (111 to 113 atoms): 154 to 199 s each on 16 vCPUs (Intel Xeon, Intel Xeon 6975P-C).", "RPBE single point in our DFT code, with a search for lower electronic states, 2 runs (111 to 113 atoms): 75 to 109 s each on 16 vCPUs (AMD EPYC, Intel Xeon).", "HSE06-D3(BJ) single point in our DFT code, with a search for lower electronic states (113 atoms): 19 s on one H100.", "HSE06-D3(BJ) single point in our DFT code, with a search for lower electronic states (111 atoms): 887 s on 16 vCPUs (AMD EPYC 9755).", "r²SCAN+rVV10 force constants by finite differences in our DFT code, 2 runs (111 to 113 atoms): 535 to 747 s each on 16 vCPUs (AMD EPYC).", "r²SCAN+rVV10 force constants by finite differences in our DFT code (2 atoms): 29 s on 8 vCPUs (AMD EPYC 9755)."]}